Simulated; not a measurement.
{"formula": "Hg2Zn2O2(SO4)2·H2O", "space_group": "Pbcm", "property": "spin–orbit splittings at the band edges", "method": {"name": "r²SCAN with spin–orbit coupling", "program": "dft", "known_error": "In our tests on 11 semiconductors with no atom heavier than tellurium, r²SCAN's split-off energies were typically 5% under the measured ones (in Carrier and Wei, arXiv:cond-mat/0403409), while its gaps are usually too narrow, and its spin splittings have had only one test against measurement (Sakano et al., arXiv:1205.3005)."}, "notes": ["The bands, and so the gap, were made self-consistent with spin–orbit coupling, with no atom moved.", "The crystal has an inversion, which with time reversal keeps every level twofold, so no band's spins are split.", "Coordinates of k are in the reciprocal axes of the conventional cell.", "The remaining notes are on the crystal's structure and ground state.", "The gap in r²SCAN is typically 20 to 30% too narrow, by our tests."], "structure": {"cell": {"a": 6.143, "b": 11.23, "c": 12.975}, "sites": [["Hg", "4d", 0.0273, 0.1719, 0.25], ["Hg", "4d", 0.2953, 0.9215, 0.25], ["Zn", "8e", 0.4767, 0.6682, 0.1259], ["H", "8e", 0.1897, 0.6912, 0.5297], ["S", "8e", 0.2337, 0.089, 0.5769], ["O", "4c", 0.7076, 0.25, 0], ["O", "4d", 0.2811, 0.7363, 0.25], ["O", "4d", 0.3352, 0.1037, 0.25], ["O", "8e", 0.0116, 0.1313, 0.5982], ["O", "8e", 0.2532, 0.5348, 0.1155], ["O", "8e", 0.2825, 0.0944, 0.0345], ["O", "8e", 0.3914, 0.164, 0.6349]], "relaxed_in": "r²SCAN", "starting_structure": "a measured one from the Crystallography Open Database"}, "values": {"r²SCAN_gap_without_the_coupling_eV": 2.68, "r²SCAN_gap_with_the_coupling_eV": 2.66, "valence_top_at": "zone-boundary point k = (0.5, 0, 0)", "conduction_bottom_at": "Γ", "valence_spin_splitting_meV": 0, "valence_spin_splitting_coefficient_α_eV_Å": 0, "conduction_spin_splitting_meV": 0, "conduction_spin_splitting_coefficient_α_eV_Å": 0}, "ground_state": {"method": "r²SCAN", "program": "dft", "energy_above_hull_meV_per_atom": 0, "magnetic_order": "none"}, "notes_on_the_results": {"notes": ["Without the coupling, neither edge is a threefold level that lies clear of the other bands, so no split-off energy is given."]}, "run_times": {"this_property": ["r²SCAN+SOC single point with band energies (76 atoms, 12 k-points, with a search for the band edges over many further k-points): 70 s on 16 vCPUs (AMD EPYC)."]}}